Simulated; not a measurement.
{"formula": "RbMg(CO3)F", "space_group": "P-62m", "property": "spin–orbit splittings at the band edges", "method": {"name": "r²SCAN with spin–orbit coupling", "program": "dft", "known_error": "In our tests on 11 semiconductors with no atom heavier than tellurium, r²SCAN's split-off energies were typically 5% under the measured ones (in Carrier and Wei, arXiv:cond-mat/0403409), while its gaps are usually too narrow, and its spin splittings have had only one test against measurement (Sakano et al., arXiv:1205.3005)."}, "notes": ["The bands, and so the gap, were made self-consistent with spin–orbit coupling, with no atom moved.", "The remaining notes are on the crystal's structure and ground state.", "The gap in r²SCAN is typically 20 to 30% too narrow, by our tests."], "values": {"r²SCAN_gap_without_the_coupling_eV": 5.58, "r²SCAN_gap_with_the_coupling_eV": 5.58, "valence_top_at": "A", "conduction_bottom_at": "Γ", "valence_spin_splitting_meV": 0, "valence_spin_splitting_coefficient_α_eV_Å": "under 0.05", "conduction_spin_splitting_meV": 0, "conduction_spin_splitting_coefficient_α_eV_Å": "under 0.05"}, "structure": {"cell": {"a": 9.017, "c": 3.934}, "sites": [["Rb", "3f", 0.3846, 0, 0], ["Mg", "3g", 0.7211, 0, 0.5], ["C", "1b", 0, 0, 0.5], ["C", "2d", "1/3", "2/3", 0.5], ["O", "3g", 0.1425, 0, 0.5], ["O", "6k", 0.2012, 0.6849, 0.5], ["F", "3f", 0.7233, 0, 0]], "relaxed_in": "r²SCAN", "starting_structure": "a measured one from the Crystallography Open Database"}, "ground_state": {"method": "r²SCAN", "program": "dft", "energy_above_hull_meV_per_atom": 0, "magnetic_order": "none"}, "notes_on_the_results": {"notes": ["Without the coupling, neither edge is a threefold level that lies clear of the other bands, so no split-off energy is given.", "Spins at the valence edge: the band's two branches lie within 1 meV of each other. Near A they have no splitting that is linear in k, or one with a coefficient under 0.05 eV Å.", "Spins at the conduction edge: the band's two branches lie within 1 meV of each other. Near Γ they have no splitting that is linear in k, or one with a coefficient under 0.05 eV Å."]}, "run_times": {"this_property": ["r²SCAN+SOC single point with band energies (21 atoms, 54 k-points, with a search for the band edges over many further k-points): 49 s on 16 vCPUs (AMD EPYC)."]}}